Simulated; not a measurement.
{"film": "amorphous In–Ga–Zn oxide (In:Ga:Zn = 10:1:1)", "defect": "one H in an oxygen vacancy", "method": "Plane-wave PAW DFT in VASP 6.6.1, with the potentials In_d, Ga_d_GW, Zn, O and H, at 450 eV, in a periodic amorphous cell of about 72 metal atoms, made self-consistent at the one k-point (¼, ¼, ¼). Each run begins with a rough one in PBEsol, which in a charged cell gives a BRMIX warning, as it starts from neutral atoms. Every run is a single point at a structure that r²SCAN relaxed in our DFT code, in a cell that a learned potential had quenched. A defect's structure is a minimum from a search about one site. It needn't be the lowest there, nor its charge the stable one. The cell has one defect for about 100 O, and a uniform background cancels any charge. Its O are matched to the perfect film's by the least movement, which also names any vacant site, and a distance from the defect is from the nearest of that site and its H. r²SCAN and LAK are meta-GGAs, and HSE06 is a screened hybrid. A quadrupole coupling, as NMR sees it, is C_Q = eQV_zz/h, where V_zz is the largest principal value in size of the electric field gradient at the nucleus, with the atoms at rest and no spin. η is that tensor's asymmetry, from 0 to 1, and near 1 the sign of C_Q means little. Q is 2.85783 for ²H, −25.58 for ¹⁷O, 772 for ¹¹⁵In, 107 for ⁷¹Ga and 122 for ⁶⁷Zn, in mb (Pyykkö, Mol. Phys. 116, 1328, 2018), the last good to 8%. The cores are frozen, so their polarisation is left out. The atoms described are any H, any hydroxyl's O, the nearest metal to any H on metal and, where electrons are trapped, the nearby metal or pair of metals whose spheres gain most s electrons in r²SCAN. Beside an H, those must also match the metals that hold the electrons in our DFT code. If that leaves no O or no metal, the most changed one is added, which is that within 4 Å whose 1s level the defect moves most, up or down. In, Ga and Zn count as bonded to O within 2.65, 2.35 and 2.5 Å, and to H within 2.45, 2.2 and 2.25, and H to O within 1.3.", "film's_making": "The film is modelled by 7 cubic, periodic and stoichiometric cells of 177 atoms, with no surface and no hydrogen of their own. A learned potential cooled each from a melt, at 30 K/ps from 1,900 to 700 K, at no pressure. Most compositions were cooled more slowly, but those like this one then tend to crystallise. 1 more of this film's cells was dropped for beginning to crystallise. r²SCAN relaxed the cells to zero pressure, though a cube keeps a shear stress of about 1 GPa, and aged them: it put a vacancy (neutral, and +2) or a proton at each O, or a hydride beside each metal atom, relaxed, undid that and relaxed again, and kept any form that was over 0.04 eV lower with no O–O or metal–metal bond. A wider search can still find lower ones. A sputtered or ALD film isn't made so, and its structure may differ.", "known_errors": "Against PySCF's r²SCAN with all electrons in 11 small molecules, the gradients at In, Ga and Zn were on average 10 to 12% too small with the usual potentials, and 2 to 4% with semicore ones, which free the next s and p shells. With either they were about 4% too small at O, and 3% too large at H. In four cells of amorphous InGaZnO₄, semicore potentials raised In's by 10%, Ga's by 9% and Zn's by 4%. No value here is corrected for that. In five defects' cells with the usual potentials, a cutoff of 600 eV or four k-points moved an element's in r²SCAN by under 1% on average. No larger cell was tried, and no second code has repeated a film.", "lab_check": "Against seven measured couplings of Zn, Ga and O in crystalline oxides and hydroxides, r²SCAN's median miss was 20%, which misses our bar of 15%, LAK's 20% and HSE06's 18%. r²SCAN's were 20 to 26% too small at three Ga, 43% at the one Zn, and up to 17% too large at three O. With semicore potentials, which we tried afterwards, its median miss was 18%. We found none at In or H, or in a film.", "series": "Quadrupole couplings: single H atoms in oxygen vacancies in amorphous In–Ga–Zn oxide (In:Ga:Zn = 10:1:1)", "cell": {"name": "cell 4, site 117", "atoms_with_no_defect": "In60 Ga6 Zn6 O105", "side_Å": 13.36, "film's_density_g/cm³": 6.57}, "charge": "+1", "hydrogen_is": "H on metal", "metals_about_the_vacant_site_in_the_perfect_film": "In3", "atoms_within_4_Å_of_the_defect_or_described_below,_by_their_numbers_in_this_cell,_xyz_in_Å": "the vacant site: -0.13 -0.05 -0.34; H 176: 0.00 0.00 0.00; In 59: -1.26 1.20 0.40; In 51: 1.05 -1.59 0.78; In 33: 1.28 0.74 -1.99; O 89: 1.95 -1.09 -1.14; O 103: 1.95 1.93 -0.41; O 173: -2.32 1.54 -1.29; O 98: -0.64 -1.99 2.04; O 79: -0.26 0.40 -3.24; O 93: 0.10 -3.03 -0.82; O 112: -2.54 0.40 1.74; O 156: -0.35 2.87 1.20; In 44: -2.27 0.06 -2.74; O 150: -2.54 -1.68 -1.74; O 154: 2.55 -0.62 2.05; Ga 61: -2.08 -1.12 2.69; In 10: 1.05 -2.59 -2.62; Ga 65: 1.41 3.31 0.71", "nuclei": [{"nucleus": "²H of atom 176", "is": "an H on metal", "neighbours_(and_how_many_O_each_metal_has)": "In at 1.79 Å (3 O), In at 2.06 Å (5 O); nearest O at 2.51 and 2.77 Å", "C_Q_MHz": {"r²SCAN": 0.064, "LAK": 0.066, "HSE06": 0.065}, "η": {"r²SCAN": 0.32, "LAK": 0.32, "HSE06": 0.33}}, {"nucleus": "¹⁷O of atom 89", "is": "the most changed O within 4 Å", "neighbours_(and_how_many_O_each_metal_has)": "Zn at 1.95 Å (4 O), In at 2.13 Å (4 O), In at 2.17 Å (5 O), In at 2.29 Å (5 O)", "from_the_defect_Å": 2.46, "in_the_perfect_film": "Zn at 1.89 Å (4 O), In at 2.14 Å (5 O), In at 2.21 Å (6 O), In at 2.21 Å (5 O)", "moved_from_there_Å": 0.21, "in_the_perfect_film_in_r²SCAN": {"C_Q_MHz": -0.56, "η": 0.5}, "C_Q_MHz": {"r²SCAN": 2.07, "LAK": 1.91, "HSE06": 2.16}, "η": {"r²SCAN": 0.11, "LAK": 0.08, "HSE06": 0.17}}, {"nucleus": "¹¹⁵In of atom 59", "is": "the nearest metal to an H on metal", "neighbours": "O at 2.02, 2.03 and 2.06 Å; H at 1.79 Å; nearest metal Ga at 3.37 Å", "from_the_defect_Å": 1.79, "in_the_perfect_film": "O at 2.01, 2.03, 2.04 and 2.06 Å; nearest metal In at 3.39 Å", "moved_from_there_Å": 0.19, "in_the_perfect_film_in_r²SCAN": {"C_Q_MHz": 88, "η": 0.91}, "C_Q_MHz": {"r²SCAN": 64, "LAK": 61, "HSE06": 68}, "η": {"r²SCAN": 0.47, "LAK": 0.46, "HSE06": 0.45}}], "other_atoms_within_4_Å": {"columns": "the atom (and its neighbours), its distance from the defect in Å, C_Q in MHz in the perfect film in r²SCAN, the same here in r²SCAN, LAK and HSE06, and η here in r²SCAN", "rows": ["In 51 (5 O and 1 H, was 6 O) 2.06 -189 -152 -150 -159 0.32", "In 33 (4 O, was 5 O) 2.31 197 -292 -289 -310 0.34", "O 103 (In2Ga) 2.77 5.30 5.68 5.32 5.91 0.52", "O 173 (In3) 2.87 3.97 4.14 3.79 4.37 0.71", "O 98 (In2Ga) 2.92 4.75 5.02 4.57 5.34 0.59", "O 79 (In3) 2.93 5.01 5.84 5.38 6.16 0.36", "O 93 (In4) 3.03 1.44 -1.35 -1.25 -1.41 0.31", "O 112 (In2Ga) 3.10 4.61 4.59 4.14 4.91 0.68", "O 156 (In2Ga) 3.13 6.28 6.31 5.88 6.54 0.23", "In 44 (5 O, was 4 O) 3.21 333 235 233 245 0.50", "O 150 (In2Zn) 3.22 4.77 4.23 3.71 4.54 0.73", "O 154 (In3) 3.33 4.57 4.68 4.31 4.98 0.22", "Ga 61 (4 O) 3.58 -13.9 12.9 12.9 13.4 0.93", "In 10 (5 O) 3.61 -224 -244 -242 -258 0.71", "Ga 65 (4 O) 3.67 -9.6 -11.0 -10.9 -11.5 0.47"]}, "run_times": ["r²SCAN ground state, with core levels and field gradients, in VASP, 2 runs (177 atoms): 603 to 661 s each on 16 vCPUs (Intel Xeon).", "LAK ground state, with core levels and field gradients, in VASP (177 atoms): 1,089 s on 16 vCPUs (AMD EPYC).", "HSE06 ground state, with core levels and field gradients, in VASP (177 atoms): 4,021 s on 16 vCPUs (AMD EPYC)."]}